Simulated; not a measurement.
{"material": "amorphous Al₀.₆B₀.₄O₁.₅ on Si", "family": "amorphous insulators on silicon, germanium and other cubic channels", "design": {"channel": "Si", "host": "Al", "guest": "B", "share": 0.4, "nitrogen": 0}, "what": "one periodic stack of amorphous Al₀.₆B₀.₄O₁.₅ and Si(001), with two interfaces", "formula": "Al34B22O100Si88", "method": "A stack is periodic, with two abrupt interfaces on Si(001), and has no native oxide, interlayer, hydrogen or fixed charge. The insulator has just enough extra anions to take the electrons of the faces' cut bonds. The insulator was melted and quenched between the faces by the learned potential PET-MAD, with every mass set to 25 u, under restraints that keep the channel whole, its back bonds free of anions, the anions apart and the film unpolarised. Then r²SCAN relaxed it for up to about eight steps at one k-point, with the channel's inner planes held, and lined up the two sides by the potentials at their atoms. The insulator's edges are medians over 6 cells of the glass alone, which PET-MAD quenched and r²SCAN relaxed. They are from PBE0 with 1/ε∞ of exact exchange, in one snapshot of PET-MAD's zero-point and 300 K vibrations. The channel's edges are HSE06's at r²SCAN's lattice, with the valence edge raised as spin–orbit coupling raises r²SCAN's. The code is our DFT code, but for the channel's lattice and spin–orbit shift and the glass's ε∞, which are VASP's.", "check_against_measurements": {"summary": "This method failed its check, against internal photoemission from one group on 12 channels and photoemission from seven groups on silicon. Between channels, a change in the insulator's conduction edge over the channel's valence edge was 0.68 eV off (root mean square), where 0.5 was allowed and predicting no change gives 0.70. A change of insulator was 0.69 eV off for electrons, against 0.64, and 0.87 for holes, against 0.92. Without silica, both were about twice as far off as predicting no change. Against internal photoemission, the conduction edges of insulators other than silica lay 0.5 eV too low on silicon, on average, and 0.5 eV too high on germanium. Barriers for holes were 0.7 eV too high on average, and Al₂O₃'s and HfO₂'s on silicon 0.9 to 2.3 eV too high. Nine of the alloy channels weren't compared, SiGe among them. The channel's gap, which the barrier for electrons subtracts, is unchecked, as are the density, the permittivity and the bonds.", "properties": {}}, "caveats": ["The potential feels no long-range field, and it sets where the ions near the interface end up, and so the interface's dipole. Melting eight pairs again in r²SCAN moved their mean barriers by up to 0.7 eV, and the standard errors leave that out.", "A stack has a gap if r²SCAN gives it over 0.3 eV at its one k-point. The others are averaged in, and the mean is unsound if they are the majority.", "By our own rule, a cell is partly crystallised if its cations' strongest Bragg peak is over half a perfect crystal's. Glassy ones have 0.15 to 0.4 of it, and some lie between.", "The hybrid's gaps of these glasses can miss those of real films by about 2 eV either way. Silica's is 9.9 eV against a measured 8.9 (Afanas'ev and Stesmans, 2000)."], "why_null": "On silicon, melts by this potential put the conduction edges of Al₂O₃, AlN and ZrO₂ 0.9 to 1.7 eV below those from internal photoemission, so such melts' barriers are left null where the cations are mostly Al or mostly Zr.", "against_photoemission": "This very pair wasn't compared. In the check's Al₂O₃ on Si, the insulator's conduction edge over the channel's valence edge is 1.37 eV below the median of 4 series of measurements (whose values span 0.6 eV), and the barrier for holes is 1.87 eV above the median of 6 series of measurements (whose values span 1.0 eV). This design may miss by another amount.", "this_stack": {"electron_barrier_ev": null, "hole_barrier_ev": null, "r2scan_gap_at_one_k_point_ev": 1.203}, "mean_of_all_stacks": {"electron_barrier_ev": null, "hole_barrier_ev": null, "percent_with_a_gap": 90.0}, "partly_crystallised": false, "strongest_bragg_peak_of_the_cations": 0.15, "mean_atom_of_the_channel_faces": {"bonds_to_insulator_anions": 2.0, "bonds_to_insulator_cations": 0.0, "bonds_along_the_face": 0.0, "share_with_under_four_bonds": 0.0}, "largest_force_left_ev_angstrom": 0.051, "quench_ps": 14.4, "structure_from_learned_potential": {"lattice_angstrom": [[10.88, 0.0, 0.0], [0.0, 10.88, 0.0], [0.0, 0.0, 32.112]], "sites_fractional": [["Si", 0.0132, 0.0381, 0.4269], ["Si", 0.2312, 0.2389, 0.4168], ["Si", 0.038, 0.5212, 0.427], ["Si", 0.242, 0.7342, 0.4288], ["Si", 0.5279, 0.0279, 0.4264], ["Si", 0.7146, 0.2549, 0.4251], ["Si", 0.5049, 0.5189, 0.4183], ["Si", 0.7169, 0.7218, 0.4242], ["Si", 0.1275, 0.3858, 0.3778], ["Si", 0.3819, 0.1248, 0.3821], ["Si", 0.122, 0.8779, 0.3883], ["Si", 0.3717, 0.6375, 0.3791], ["Si", 0.6171, 0.3809, 0.377], ["Si", 0.8656, 0.139, 0.385], ["Si", 0.6269, 0.8789, 0.3829], ["Si", 0.8762, 0.6204, 0.3868], ["Si", 0.9974, 0.253, 0.3396], ["Si", 0.249, 0.9976, 0.3416], ["Si", 0.9986, 0.7514, 0.3428], ["Si", 0.2553, 0.5058, 0.3371], ["Si", 0.4974, 0.2498, 0.3374], ["Si", 0.7535, 0.0032, 0.3405], ["Si", 0.5023, 0.7578, 0.3386], ["Si", 0.7554, 0.5016, 0.3394], ["Si", 0.125, 0.125, 0.2965], ["Si", 0.375, 0.375, 0.2965], ["Si", 0.125, 0.625, 0.2965], ["Si", 0.375, 0.875, 0.2965], ["Si", 0.625, 0.125, 0.2965], ["Si", 0.875, 0.375, 0.2965], ["Si", 0.625, 0.625, 0.2965], ["Si", 0.875, 0.875, 0.2965], ["Si", 0.0, 0.0, 0.2541], ["Si", 0.25, 0.25, 0.2541], ["Si", 0.0, 0.5, 0.2541], ["Si", 0.25, 0.75, 0.2541], ["Si", 0.5, 0.0, 0.2541], ["Si", 0.75, 0.25, 0.2541], ["Si", 0.5, 0.5, 0.2541], ["Si", 0.75, 0.75, 0.2541], ["Si", 0.125, 0.375, 0.2118], ["Si", 0.375, 0.125, 0.2118], ["Si", 0.125, 0.875, 0.2118], ["Si", 0.375, 0.625, 0.2118], ["Si", 0.625, 0.375, 0.2118], ["Si", 0.875, 0.125, 0.2118], ["Si", 0.625, 0.875, 0.2118], ["Si", 0.875, 0.625, 0.2118], ["Si", 0.0, 0.25, 0.1694], ["Si", 0.25, 0.0, 0.1694], ["Si", 0.0, 0.75, 0.1694], ["Si", 0.25, 0.5, 0.1694], ["Si", 0.5, 0.25, 0.1694], ["Si", 0.75, 0.0, 0.1694], ["Si", 0.5, 0.75, 0.1694], ["Si", 0.75, 0.5, 0.1694], ["Si", 0.125, 0.125, 0.127], ["Si", 0.375, 0.375, 0.127], ["Si", 0.125, 0.625, 0.127], ["Si", 0.375, 0.875, 0.127], ["Si", 0.625, 0.125, 0.127], ["Si", 0.875, 0.375, 0.127], ["Si", 0.625, 0.625, 0.127], ["Si", 0.875, 0.875, 0.127], ["Si", 0.9982, 0.0018, 0.0837], ["Si", 0.252, 0.2478, 0.0823], ["Si", 0.0015, 0.497, 0.0842], ["Si", 0.2416, 0.7565, 0.0873], ["Si", 0.5012, 0.9975, 0.0834], ["Si", 0.748, 0.2519, 0.0839], ["Si", 0.5038, 0.4954, 0.0843], ["Si", 0.7501, 0.7469, 0.0835], ["Si", 0.128, 0.375, 0.0398], ["Si", 0.3779, 0.1217, 0.039], ["Si", 0.1168, 0.8717, 0.0413], ["Si", 0.3682, 0.6268, 0.0507], ["Si", 0.6242, 0.3719, 0.0383], ["Si", 0.8708, 0.1237, 0.0415], ["Si", 0.623, 0.8662, 0.0403], ["Si", 0.8687, 0.614, 0.0415], ["Si", 0.9734, 0.2735, 0.0008], ["Si", 0.27, 0.9683, 0.0016], ["Si", 0.015, 0.7159, 0.0017], ["Si", 0.2398, 0.5304, 0.0035], ["Si", 0.5284, 0.2196, 0.9953], ["Si", 0.7342, 0.0061, 0.999], ["Si", 0.466, 0.7551, 0.0042], ["Si", 0.7648, 0.4784, 0.9935], ["O", 0.1261, 0.1357, 0.4253], ["O", 0.8735, 0.3454, 0.6874], ["O", 0.1189, 0.7123, 0.7394], ["O", 0.4933, 0.2719, 0.9502], ["B", 0.4118, 0.5901, 0.7025], ["Al", 0.8986, 0.2368, 0.5597], ["O", 0.3729, 0.7188, 0.704], ["O", 0.8879, 0.2585, 0.7863], ["O", 0.1771, 0.57, 0.5939], ["O", 0.5799, 0.2118, 0.5988], ["O", 0.6233, 0.1396, 0.4388], ["O", 0.424, 0.4471, 0.4522], ["B", 0.9653, 0.4347, 0.6881], ["B", 0.9998, 0.2673, 0.7658], ["O", 0.4763, 0.5208, 0.9103], ["B", 0.0632, 0.82, 0.7246], ["Al", 0.2724, 0.674, 0.748], ["O", 0.0761, 0.3696, 0.771], ["O", 0.1843, 0.3146, 0.6088], ["O", 0.2265, 0.2509, 0.8336], ["O", 0.6072, 0.6201, 0.4361], ["O", 0.9575, 0.5329, 0.7136], ["B", 0.321, 0.974, 0.802], ["O", 0.0321, 0.9414, 0.9212], ["Al", 0.9108, 0.1542, 0.6398], ["O", 0.0219, 0.2312, 0.5198], ["O", 0.6272, 0.113, 0.8967], ["O", 0.8725, 0.374, 0.9845], ["O", 0.3533, 0.84, 0.64], ["B", 0.3488, 0.2966, 0.8383], ["O", 0.2701, 0.0042, 0.8354], ["O", 0.2263, 0.7361, 0.8672], ["O", 0.7157, 0.5658, 0.5219], ["O", 0.5486, 0.7915, 0.5287], ["O", 0.3715, 0.5367, 0.7394], ["Al", 0.2508, 0.1888, 0.6421], ["Al", 0.1229, 0.3523, 0.4968], ["O", 0.0405, 0.1714, 0.7434], ["O", 0.4856, 0.6663, 0.9637], ["O", 0.2649, 0.6717, 0.8018], ["O", 0.98, 0.6727, 0.8088], ["O", 0.8856, 0.7419, 0.8882], ["Al", 0.7001, 0.4099, 0.5113], ["Al", 0.1229, 0.6559, 0.8343], ["Al", 0.8266, 0.6534, 0.8385], ["O", 0.3731, 0.8654, 0.9894], ["O", 0.6705, 0.6202, 0.8609], ["Al", 0.7438, 0.3411, 0.8343], ["O", 0.6326, 0.1126, 0.9885], ["O", 0.3146, 0.7725, 0.471], ["O", 0.1203, 0.9225, 0.715], ["O", 0.0211, 0.0684, 0.824], ["O", 0.5602, 0.1215, 0.7833], ["B", 0.0667, 0.3165, 0.6322], ["O", 0.788, 0.6124, 0.7726], ["O", 0.08, 0.1853, 0.6528], ["O", 0.6174, 0.3394, 0.794], ["O", 0.7577, 0.7789, 0.4686], ["O", 0.4402, 0.7502, 0.8405], ["Al", 0.3972, 0.9364, 0.6005], ["Al", 0.8549, 0.8993, 0.687], ["O", 0.95, 0.7404, 0.9559], ["O", 0.382, 0.2135, 0.5336], ["Al", 0.4146, 0.8596, 0.5008], ["O", 0.5066, 0.0649, 0.7055], ["B", 0.7208, 0.8884, 0.7956], ["O", 0.248, 0.2866, 0.466], ["O", 0.1364, 0.6305, 0.4389], ["O", 0.2549, 0.1208, 0.6953], ["B", 0.9654, 0.7786, 0.6133], ["Al", 0.5886, 0.7147, 0.8234], ["O", 0.3116, 0.0804, 0.6044], ["Al", 0.9426, 0.6434, 0.752], ["O", 0.9539, 0.2936, 0.6084], ["O", 0.7747, 0.1822, 0.8465], ["O", 0.0171, 0.3047, 0.8904], ["O", 0.1295, 0.625, 0.9907], ["O", 0.7333, 0.1616, 0.6496], ["O", 0.1215, 0.4955, 0.8449], ["O", 0.6589, 0.4883, 0.7272], ["O", 0.4748, 0.9724, 0.4691], ["B", 0.585, 0.2349, 0.7658], ["O", 0.3233, 0.5101, 0.9618], ["B", 0.1412, 0.6383, 0.6258], ["Al", 0.397, 0.1874, 0.7084], ["Al", 0.47, 0.4012, 0.6452], ["O", 0.7188, 0.5295, 0.949], ["O", 0.2156, 0.0118, 0.9568], ["Al", 0.0893, 0.0825, 0.7028], ["O", 0.7702, 0.3121, 0.5469], ["O", 0.7421, 0.7928, 0.823], ["O", 0.9916, 0.564, 0.9125], ["Al", 0.2551, 0.4382, 0.5812], ["B", 0.1233, 0.0154, 0.9292], ["O", 0.7454, 0.3453, 0.4629], ["O", 0.4155, 0.4099, 0.5936], ["O", 0.9332, 0.0393, 0.6787], ["O", 0.7109, 0.9422, 0.7023], ["Al", 0.8749, 0.1049, 0.8098], ["O", 0.5722, 0.586, 0.7843], ["B", 0.6796, 0.5638, 0.7603], ["O", 0.6015, 0.8644, 0.7798], ["O", 0.428, 0.2507, 0.8635], ["O", 0.0226, 0.4425, 0.4696], ["O", 0.8653, 0.8406, 0.6341], ["B", 0.4268, 0.5659, 0.9451], ["O", 0.3697, 0.9418, 0.768], ["O", 0.9347, 0.7979, 0.7229], ["B", 0.7316, 0.0938, 0.8762], ["O", 0.9839, 0.8271, 0.5751], ["O", 0.133, 0.1261, 0.9022], ["B", 0.6497, 0.2421, 0.6308], ["Al", 0.5484, 0.2514, 0.8996], ["Al", 0.723, 0.362, 0.7025], ["O", 0.7968, 0.9389, 0.9604], ["O", 0.9828, 0.0461, 0.4781], ["Al", 0.7014, 0.7174, 0.5142], ["Al", 0.6344, 0.5181, 0.9021], ["Al", 0.6685, 0.0911, 0.6964], ["O", 0.3525, 0.4026, 0.8112], ["O", 0.4652, 0.2922, 0.7449], ["Al", 0.495, 0.2927, 0.5628], ["O", 0.8822, 0.0828, 0.5862], ["O", 0.2246, 0.667, 0.6574], ["Al", 0.3813, 0.3564, 0.4948], ["Al", 0.856, 0.9227, 0.5824], ["O", 0.5564, 0.9218, 0.5924], ["O", 0.1593, 0.0645, 0.5217], ["O", 0.3843, 0.2766, 0.6625], ["O", 0.4617, 0.5424, 0.6694], ["B", 0.6061, 0.8598, 0.561], ["O", 0.0624, 0.4152, 0.661], ["O", 0.0267, 0.6879, 0.6326], ["Al", 0.8762, 0.9012, 0.9148], ["O", 0.3547, 0.9329, 0.5461], ["O", 0.5362, 0.3748, 0.5189], ["O", 0.7911, 0.9846, 0.7866], ["Al", 0.9868, 0.4519, 0.8747], ["O", 0.8064, 0.9944, 0.8777], ["Al", 0.1499, 0.1107, 0.847], ["Al", 0.1805, 0.3905, 0.809], ["Al", 0.4822, 0.436, 0.775], ["B", 0.3142, 0.7497, 0.6633], ["B", 0.0576, 0.2233, 0.9178], ["B", 0.3213, 0.724, 0.8401], ["B", 0.9438, 0.6747, 0.9193], ["Al", 0.5267, 0.9883, 0.7561], ["O", 0.6283, 0.3514, 0.6535], ["O", 0.853, 0.4708, 0.8444], ["O", 0.7335, 0.8459, 0.5555], ["O", 0.6763, 0.2261, 0.7291], ["O", 0.2453, 0.4166, 0.5272], ["O", 0.652, 0.3678, 0.8807], ["Al", 0.2946, 0.0855, 0.5475], ["O", 0.0338, 0.2118, 0.9587], ["B", 0.0564, 0.1082, 0.5057]]}, "structure_after_r2scan": {"lattice_angstrom": [[10.88, 0.0, 0.0], [0.0, 10.88, 0.0], [0.0, 0.0, 32.112]], "sites_fractional": [["Si", 0.0148, 0.0371, 0.4259], ["Si", 0.2334, 0.2358, 0.4155], ["Si", 0.0399, 0.5182, 0.4261], ["Si", 0.2404, 0.7325, 0.4269], ["Si", 0.5283, 0.0271, 0.4255], ["Si", 0.7168, 0.2509, 0.4239], ["Si", 0.5068, 0.5223, 0.4182], ["Si", 0.721, 0.7227, 0.4217], ["Si", 0.1293, 0.3837, 0.3774], ["Si", 0.383, 0.1229, 0.3813], ["Si", 0.1218, 0.8776, 0.3879], ["Si", 0.3718, 0.6365, 0.3787], ["Si", 0.6176, 0.3805, 0.3779], ["Si", 0.8668, 0.1369, 0.3847], ["Si", 0.6273, 0.879, 0.3822], ["Si", 0.8779, 0.6171, 0.3862], ["Si", 0.9979, 0.2519, 0.3392], ["Si", 0.2483, 0.9972, 0.3409], ["Si", 0.9991, 0.7501, 0.3422], ["Si", 0.2556, 0.5054, 0.3367], ["Si", 0.4982, 0.2506, 0.3373], ["Si", 0.7536, 0.0032, 0.3398], ["Si", 0.5021, 0.7571, 0.3382], ["Si", 0.7544, 0.5004, 0.3391], ["Si", 0.125, 0.125, 0.2965], ["Si", 0.375, 0.375, 0.2965], ["Si", 0.125, 0.625, 0.2965], ["Si", 0.375, 0.875, 0.2965], ["Si", 0.625, 0.125, 0.2965], ["Si", 0.875, 0.375, 0.2965], ["Si", 0.625, 0.625, 0.2965], ["Si", 0.875, 0.875, 0.2965], ["Si", 0.0, 0.0, 0.2541], ["Si", 0.25, 0.25, 0.2541], ["Si", 0.0, 0.5, 0.2541], ["Si", 0.25, 0.75, 0.2541], ["Si", 0.5, 0.0, 0.2541], ["Si", 0.75, 0.25, 0.2541], ["Si", 0.5, 0.5, 0.2541], ["Si", 0.75, 0.75, 0.2541], ["Si", 0.125, 0.375, 0.2118], ["Si", 0.375, 0.125, 0.2118], ["Si", 0.125, 0.875, 0.2118], ["Si", 0.375, 0.625, 0.2118], ["Si", 0.625, 0.375, 0.2118], ["Si", 0.875, 0.125, 0.2118], ["Si", 0.625, 0.875, 0.2118], ["Si", 0.875, 0.625, 0.2118], ["Si", 0.0, 0.25, 0.1694], ["Si", 0.25, 0.0, 0.1694], ["Si", 0.0, 0.75, 0.1694], ["Si", 0.25, 0.5, 0.1694], ["Si", 0.5, 0.25, 0.1694], ["Si", 0.75, 0.0, 0.1694], ["Si", 0.5, 0.75, 0.1694], ["Si", 0.75, 0.5, 0.1694], ["Si", 0.125, 0.125, 0.127], ["Si", 0.375, 0.375, 0.127], ["Si", 0.125, 0.625, 0.127], ["Si", 0.375, 0.875, 0.127], ["Si", 0.625, 0.125, 0.127], ["Si", 0.875, 0.375, 0.127], ["Si", 0.625, 0.625, 0.127], ["Si", 0.875, 0.875, 0.127], ["Si", 0.9997, 0.9998, 0.0837], ["Si", 0.2537, 0.2457, 0.0831], ["Si", 0.0032, 0.4965, 0.0842], ["Si", 0.2424, 0.7552, 0.0873], ["Si", 0.5026, 0.996, 0.0837], ["Si", 0.7489, 0.2511, 0.0842], ["Si", 0.5056, 0.4943, 0.0849], ["Si", 0.7518, 0.7464, 0.0836], ["Si", 0.1314, 0.3727, 0.0406], ["Si", 0.3791, 0.1204, 0.0395], ["Si", 0.1179, 0.8694, 0.0403], ["Si", 0.3715, 0.6262, 0.0515], ["Si", 0.6257, 0.3722, 0.0383], ["Si", 0.8713, 0.1217, 0.042], ["Si", 0.6247, 0.8653, 0.0404], ["Si", 0.8721, 0.6153, 0.041], ["Si", 0.9739, 0.2731, 0.0033], ["Si", 0.2733, 0.9663, 0.0023], ["Si", 0.0235, 0.7084, 0.0008], ["Si", 0.2469, 0.5258, 0.0049], ["Si", 0.5308, 0.2179, 0.9969], ["Si", 0.7349, 0.0057, 0.9995], ["Si", 0.4674, 0.7553, 0.0051], ["Si", 0.7696, 0.4779, 0.9947], ["O", 0.1261, 0.1379, 0.428], ["O", 0.8791, 0.3519, 0.689], ["O", 0.1268, 0.7064, 0.7412], ["O", 0.494, 0.2718, 0.9518], ["B", 0.4097, 0.5834, 0.7007], ["Al", 0.9063, 0.2329, 0.5572], ["O", 0.3668, 0.7094, 0.7025], ["O", 0.9224, 0.2509, 0.7846], ["O", 0.2066, 0.5643, 0.5962], ["O", 0.5955, 0.2044, 0.5986], ["O", 0.6235, 0.1383, 0.439], ["O", 0.4302, 0.4558, 0.4546], ["B", 0.9785, 0.4303, 0.6896], ["B", 0.0238, 0.238, 0.7597], ["O", 0.4802, 0.5253, 0.9104], ["B", 0.0765, 0.807, 0.7205], ["Al", 0.2783, 0.666, 0.75], ["O", 0.119, 0.3248, 0.7588], ["O", 0.1946, 0.3089, 0.6082], ["O", 0.2352, 0.2431, 0.8332], ["O", 0.6095, 0.6245, 0.4361], ["O", 0.985, 0.5255, 0.7164], ["B", 0.3256, 0.9692, 0.81], ["O", 0.0322, 0.9448, 0.9237], ["Al", 0.9245, 0.1367, 0.6349], ["O", 0.0289, 0.2273, 0.518], ["O", 0.637, 0.1233, 0.8953], ["O", 0.8766, 0.3736, 0.9845], ["O", 0.3708, 0.8338, 0.6392], ["B", 0.3561, 0.2931, 0.8384], ["O", 0.2759, 0.9958, 0.8439], ["O", 0.2375, 0.7186, 0.8694], ["O", 0.7204, 0.5606, 0.5206], ["O", 0.5526, 0.7864, 0.5249], ["O", 0.3787, 0.5318, 0.739], ["Al", 0.262, 0.1818, 0.6402], ["Al", 0.1321, 0.3489, 0.4949], ["O", 0.0352, 0.1325, 0.7381], ["O", 0.4903, 0.6662, 0.9646], ["O", 0.2707, 0.6628, 0.8031], ["O", 0.9837, 0.6699, 0.8096], ["O", 0.8857, 0.7571, 0.8877], ["Al", 0.7075, 0.4047, 0.5097], ["Al", 0.1202, 0.6409, 0.8411], ["Al", 0.8348, 0.6604, 0.8398], ["O", 0.3744, 0.8632, 0.9885], ["O", 0.679, 0.6239, 0.8619], ["Al", 0.7381, 0.3473, 0.8369], ["O", 0.634, 0.1114, 0.9872], ["O", 0.3144, 0.7691, 0.4691], ["O", 0.1403, 0.9033, 0.7082], ["O", 0.0316, 0.0605, 0.8252], ["O", 0.5638, 0.1253, 0.7863], ["B", 0.0757, 0.308, 0.6314], ["O", 0.7942, 0.6128, 0.7673], ["O", 0.0913, 0.1753, 0.6507], ["O", 0.6245, 0.3407, 0.794], ["O", 0.7659, 0.7776, 0.4663], ["O", 0.4456, 0.7473, 0.8394], ["Al", 0.405, 0.9287, 0.598], ["Al", 0.867, 0.8829, 0.6806], ["O", 0.9653, 0.7228, 0.953], ["O", 0.3913, 0.2044, 0.533], ["Al", 0.4161, 0.8545, 0.498], ["O", 0.5186, 0.0591, 0.7085], ["B", 0.7264, 0.8901, 0.7942], ["O", 0.2584, 0.2847, 0.4646], ["O", 0.1359, 0.629, 0.4383], ["O", 0.2668, 0.1107, 0.6931], ["B", 0.9665, 0.7607, 0.6068], ["Al", 0.5946, 0.7121, 0.8235], ["O", 0.3189, 0.0721, 0.6027], ["Al", 0.9531, 0.6401, 0.7523], ["O", 0.9636, 0.2822, 0.607], ["O", 0.7844, 0.1912, 0.8441], ["O", 0.021, 0.3151, 0.8953], ["O", 0.1372, 0.6175, 0.9896], ["O", 0.7486, 0.1569, 0.6507], ["O", 0.1207, 0.4762, 0.8346], ["O", 0.6559, 0.4828, 0.7269], ["O", 0.4734, 0.9731, 0.4685], ["B", 0.5925, 0.2339, 0.7665], ["O", 0.3309, 0.5058, 0.963], ["B", 0.146, 0.6348, 0.6228], ["Al", 0.4063, 0.1811, 0.7075], ["Al", 0.4796, 0.393, 0.6437], ["O", 0.728, 0.5303, 0.9493], ["O", 0.22, 0.0143, 0.9573], ["Al", 0.1039, 0.0612, 0.697], ["O", 0.7777, 0.311, 0.547], ["O", 0.7478, 0.7908, 0.8201], ["O", 0.023, 0.5944, 0.8918], ["Al", 0.2692, 0.4291, 0.5801], ["B", 0.1242, 0.0189, 0.9315], ["O", 0.7531, 0.3379, 0.4623], ["O", 0.4286, 0.3973, 0.5921], ["O", 0.9559, 0.0131, 0.669], ["O", 0.7303, 0.9361, 0.6984], ["Al", 0.8879, 0.105, 0.8094], ["O", 0.5805, 0.586, 0.784], ["B", 0.6847, 0.5633, 0.7583], ["O", 0.6056, 0.8687, 0.7791], ["O", 0.4328, 0.2521, 0.8652], ["O", 0.0287, 0.4397, 0.4694], ["O", 0.866, 0.8204, 0.6282], ["B", 0.4313, 0.566, 0.9463], ["O", 0.3699, 0.9488, 0.7743], ["O", 0.9483, 0.7872, 0.7178], ["B", 0.7397, 0.1041, 0.8743], ["O", 0.9916, 0.8195, 0.5709], ["O", 0.1317, 0.1301, 0.9041], ["B", 0.6634, 0.2351, 0.6311], ["Al", 0.5504, 0.2558, 0.9021], ["Al", 0.729, 0.3576, 0.7031], ["O", 0.7958, 0.9391, 0.9598], ["O", 0.9842, 0.0403, 0.4778], ["Al", 0.7031, 0.7101, 0.5095], ["Al", 0.6386, 0.5243, 0.904], ["Al", 0.6824, 0.0834, 0.6981], ["O", 0.3623, 0.3932, 0.8091], ["O", 0.4756, 0.2884, 0.7434], ["Al", 0.5087, 0.2799, 0.561], ["O", 0.8886, 0.0739, 0.5821], ["O", 0.2079, 0.6924, 0.6552], ["Al", 0.3901, 0.3533, 0.4936], ["Al", 0.8625, 0.9134, 0.5773], ["O", 0.5633, 0.9155, 0.5885], ["O", 0.1645, 0.0601, 0.5201], ["O", 0.3955, 0.2673, 0.6612], ["O", 0.4554, 0.5339, 0.6671], ["B", 0.6118, 0.854, 0.5567], ["O", 0.0709, 0.405, 0.6608], ["O", 0.0217, 0.6603, 0.6226], ["Al", 0.8762, 0.9123, 0.9144], ["O", 0.3576, 0.9236, 0.5446], ["O", 0.5457, 0.364, 0.5174], ["O", 0.7963, 0.9875, 0.7863], ["Al", 0.9932, 0.4461, 0.8687], ["O", 0.8147, 0.0047, 0.8757], ["Al", 0.156, 0.1078, 0.85], ["Al", 0.1931, 0.3732, 0.8018], ["Al", 0.4913, 0.4341, 0.7728], ["B", 0.3131, 0.7528, 0.6621], ["B", 0.0581, 0.2268, 0.9209], ["B", 0.3275, 0.7121, 0.8405], ["B", 0.9609, 0.6876, 0.9132], ["Al", 0.5243, 0.9933, 0.7603], ["O", 0.6369, 0.3438, 0.654], ["O", 0.8526, 0.4685, 0.8434], ["O", 0.7388, 0.839, 0.5512], ["O", 0.6872, 0.2206, 0.7307], ["O", 0.2542, 0.4101, 0.5266], ["O", 0.6521, 0.373, 0.8826], ["Al", 0.301, 0.0775, 0.5452], ["O", 0.033, 0.2078, 0.9611], ["B", 0.0614, 0.1032, 0.5039]]}, "definitions": "The barrier for holes is the channel's valence edge less the insulator's, and that for electrons is the insulator's conduction edge less the channel's. By our own rule, the glass's valence edge passes over one filled level for every 20 anions, which in oxides usually puts it 0.2 to 0.7 eV under the highest, and with nitrogen can put it further. Its conduction edge passes over up to as many empty levels that are spread over fewer than ten atoms.", "run_times": ["r²SCAN and HSE06 on the channel's crystal in our DFT code (8 atoms): 26 s on 16 vCPUs (Intel Xeon).", "melt, quench and vibrations of the glass with PET-MAD, 6 runs (125 atoms): 1,230 to 2,895 s each on 4 vCPUs (AMD EPYC, Intel Xeon).", "r²SCAN relaxation of the glass in our DFT code, 6 runs (125 atoms): 151 to 278 s each on 16 vCPUs (AMD EPYC).", "levels of the glass in our DFT code, once with HSE06 and twice with dielectric-dependent PBE0, 6 runs (125 atoms): 172 to 465 s each on 16 vCPUs (AMD EPYC, Intel Xeon).", "melt and quench of the insulator on the channel with PET-MAD, 10 runs (244 atoms): 619 to 1,450 s each on 16 vCPUs (AMD EPYC, Intel Xeon).", "r²SCAN relaxation of the stack in our DFT code, 10 runs (244 atoms): 80 to 220 s each on 16 vCPUs (AMD EPYC, Intel Xeon)."]}